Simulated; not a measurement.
{"formula": "Li2CO3", "space_group": "C2/c", "property": "relaxed structure and ground state", "method": {"name": "AM05", "program": "VASP 6.6.1", "in_general": "The crystal is relaxed with density functional theory in VASP, a plane-wave PAW code, using AM05, a GGA functional, with spin. DFT starts from a learned potential's guess (PET-MAD or PET-OMat) where that lies near the starting structure, and from the starting structure too where the guess goes far. A few collinear magnetic orders are tried wherever a moment survives, and the relaxation keeps the starting symmetry unless such an order lowers it. All this is at 0 K, for perfectly ordered crystals, without zero-point energy, spin–orbit coupling, a Hubbard U or long-range dispersion forces. VASP gives the energies, forces and stresses, and our own optimiser moves the atoms and the cell, with the stress corrected for the finite cutoff."}, "values": {"volume_Å3_per_atom": 10.0, "density_g_per_cm3": 2.05, "band_gap_eV": 5.12, "least_direct_gap_eV": 5.26, "magnetic_order": "none"}, "structure": {"cell": {"a": 8.339, "b": 5, "c": 6.294, "beta": 113.92}, "sites": [["Li", "8f", 0.1987, 0.049, 0.3404], ["C", "4e", 0, 0.5633, 0.25], ["O", "4e", 0, 0.8188, 0.25], ["O", "8f", 0.147, 0.4332, 0.3144]], "relaxed_in": "AM05", "starting_structure": "a measured one from the Crystallography Open Database", "before_relaxation": {"space_group": "C2/c", "cell": {"a": 8.353, "b": 4.974, "c": 6.189, "beta": 114.68}, "sites": [["Li", "8f", 0.1955, 0.0557, 0.3312], ["C", "4e", 0, 0.5676, 0.25], ["O", "4e", 0, 0.8231, 0.25], ["O", "8f", 0.1468, 0.4366, 0.3136]]}}, "measured": ["Measured at an unlisted temperature: a = 8.353 Å, b = 4.974 Å, c = 6.189 Å and β = 114.68° (Idemoto et al., Journal of Physics and Chemistry of Solids, 1998; COD 9009642). The relaxed volume is 2.7% larger. In the measured cell, the relaxed fractional coordinates put every atom within 0.07 Å of its measured place."], "notes_on_the_results": {"notes": ["Relaxed Li₂CO₃: space group C2/c, 12 atoms in the primitive cell, 10.00 Å³ per atom, 2.05 g/cm³", "Neighbours: Li has 4 O at 1.90 to 2.03 Å [LiO₄ tetrahedron, angles 94 to 116°]. C has 3 O (1 at 1.28 and 2 at 1.30 Å). O1 has 1 C at 1.28 Å and 2 Li at 1.90 Å. O2 has 1 C at 1.30 Å and 3 Li (1 at 1.96, 1 at 1.99 and 1 at 2.03 Å). The shortest Li–Li distance is 2.72 Å.", "Elemental C couldn't be calculated in AM05, so there is no formation energy.", "Elemental O couldn't be calculated in AM05, so there is no formation energy.", "Magnetism: no moments survive from a start with parallel spins.", "Band gap (AM05): 5.12 eV, indirect, from a point near k = (0, 0.71, 0) to a point near k = (0.3, 0, −0.11). The least direct gap is 5.26 eV, at a point near k = (0.4, 0, −0.2). Here k is in the reciprocal axes of the conventional cell."]}, "run_times": {"this_calculation": ["VASP, AM05 single point, 2 runs (12 atoms): 27 s (45 k-points, spin-polarised, light settings) and 61 s (180 k-points) on 16 vCPUs (AMD EPYC).", "The learned potential PET-OMat, finite-difference Hessian to precondition DFT's relaxation (12 atoms): 11 s on 4 vCPUs (Intel Xeon).", "VASP, AM05 relaxation (12 atoms, 45 k-points, 3 steps): 49 s on 16 vCPUs (AMD EPYC).", "VASP, AM05 single point with band energies (12 atoms, 72 k-points, bands at 184 k-points): 93 s on 16 vCPUs (AMD EPYC).", "Together these used 62 vCPU-minutes."]}}